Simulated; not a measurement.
{"formula": "Mn2FePt", "space_group": "I-4m2", "property": "magnetic ground state among collinear orders", "method": {"name": "r²SCAN", "program": "dft", "known_error": "On metals of V to Ni other than oxides and halides in our tests, it told rightly whether a magnet has a net moment or is an antiferromagnet in 82 of 96, made strong magnets' net moments 14% too large on average, and gave moments to 13 of 22 that have no magnetic order. Its competing phases and elements may have used any of our builds. Put on one zero, their energies agreed within 0.13 meV per atom in nine of ten, but about one magnetic run in fifty ended in another state."}, "notes": ["The moments are spins alone, and a site's is that within a sphere whose radius is about 0.4 of its atom's shortest bond.", "A label such as Mn1 counts that element's sites, in the structure's order.", "The values with spin–orbit coupling rest on a further run, with no atom moved and the spins started along c. All the others leave it out.", "Moments that are too large can reverse the polarisation's sign, as they do in iron.", "r²SCAN puts the magnetic metals Cr, Fe and Co too low in energy beside many of their compounds, so one that has been made can seem unstable, most of all where that element is among its competing phases.", "In our tests r²SCAN made most magnetic metals' net moments too large, a few by over half. A weak moment can be several times too large, and even a large one may not be real.", "r²SCAN's large moments on Mn made several metals' volumes over 5% too large in our tests."], "caution": "Some of these results are doubtful; see the notes after them.", "values": {"magnetic_order": "ferrimagnetic", "kind_of_order_is_decided_in_this_method": true, "net_moment_μB_per_formula_unit": 2.81, "magnetisation_T": 0.59, "site_moments_μB": {"Mn1": 3.64, "Mn2": -3.77, "Fe": 2.91, "Pt": 0.15}, "spin_polarisation_at_fermi_level_percent": -36, "with_spin_orbit": {"sizes_of_spin_moments_μB": {"Mn": {"from": 3.64, "to": 3.76}, "Fe": 2.91, "Pt": 0.15}, "net_spin_moment_μB_per_formula_unit": 2.82}, "without_it_on_the_same_k_points": {"sizes_of_spin_moments_μB": {"Mn": {"from": 3.64, "to": 3.77}, "Fe": 2.9, "Pt": 0.15}, "net_spin_moment_μB_per_formula_unit": 2.8}, "list_of_orders": [{"order": "the ground state's order (spins opposed in none of the Fe–Mn1 pairs at 2.69 Å, all of the Mn1–Mn2 pairs at 2.74 Å and all of the Fe–Mn2 pairs at 2.74 Å)", "energy_meV_per_magnetic_atom": -177}, {"order": "spins opposed in all of the Fe–Mn1 pairs at 2.69 Å, all of the Mn1–Mn2 pairs at 2.74 Å and none of the Fe–Mn2 pairs at 2.74 Å", "energy_meV_per_magnetic_atom": -168}, {"order": "spins opposed in half of the Fe–Mn1 pairs at 2.69 Å, 3/4 of the Mn1–Mn2 pairs at 2.74 Å and 3/4 of the Fe–Mn2 pairs at 2.74 Å", "energy_meV_per_magnetic_atom": -133}, {"order": "Fe opposed to Mn (spins opposed in all of the Fe–Mn1 pairs at 2.69 Å, none of the Mn1–Mn2 pairs at 2.74 Å and all of the Fe–Mn2 pairs at 2.74 Å)", "energy_meV_per_magnetic_atom": -39}, {"order": "parallel spins", "energy_meV_per_magnetic_atom": 0}]}, "structure": {"cell": {"a": 3.747, "c": 7.86}, "sites": [["Mn", "2a", 0, 0, 0], ["Mn", "2c", 0, 0.5, 0.25], ["Fe", "2b", 0, 0, 0.5], ["Pt", "2d", 0, 0.5, 0.75]], "relaxed_in": "r²SCAN", "starting_structure": "a calculated one from the Alexandria database"}, "ground_state": {"method": "r²SCAN", "program": "dft", "energy_above_hull_meV_per_atom": 99}, "notes_on_the_results": {"notes": ["By their coarse meshes of k-points, the list's energies can be several meV off.", "The polarisation is averaged over about 0.1 eV, and is negative since it favours the minority spin.", "Spins are parallel out to 2.65 Å, and opposed in all of the Fe–Mn2 pairs at 2.71 Å and in all of the Mn1–Mn2 pairs at 2.71 Å.", "This is the lowest state found from 13 collinear starts. The list's distances and energies, per Mn or Fe atom, are from rougher runs with fewer k-points, on the structure relaxed from parallel spins. With the two compared states relaxed and with the full k-points, this state lies 190 meV per Mn or Fe atom below parallel spins. The list leaves out further states, from −106 up."]}}